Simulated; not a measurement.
{"formula": "YNi4Si", "space_group": "Cmmm", "property": "electron–phonon coupling and superconductivity", "method": {"name": "Harmonic phonons and their coupling to the electrons by linear response in r²SCAN, without spin–orbit coupling, and then the isotropic Eliashberg equations, with an assumed μ* of 0.13, the conventional value (arXiv:cond-mat/9604124), which we take at the phonons' root mean square energy", "program": "dft", "known_error": "In our tests on 39 superconductors it gave 0.3 to 5.5 times the measured transition temperature, and typically 1.3 times, on 20 its λ was typically 1.5 times the value inferred from experiment, and a few metals that hardly superconduct, or don't, got transitions of up to 12 K."}, "notes": ["The mesh of phonons stands for a supercell 12 Å wide. The electrons' smearing of 0.4 eV, with which the phonons were calculated, can hide a weak charge-density wave. For the sums over the Fermi surface, the phonons and their coupling were interpolated onto a much denser mesh.", "A transition temperature of zero means that none was found down to 0.1 K."], "caution": "Some of these results are doubtful; see the notes after them.", "values": {"electron_phonon_coupling_lambda": 0.27, "lambda_by_the_element_that_moves": {"Y": 0.05, "Ni": 0.18, "Si": 0.03}, "three_lowest_branches_share_of_lambda_percent": 21, "most_strongly_coupled_share_of_the_zone_that_gives_half_of_lambda_percent": 43, "superconducting_temperature_K": 0.0, "superconducting_temperature_at_other_mu_star_K": {"0.10": 0, "0.16": 0}, "superconducting_temperature_anisotropic_K": 0.0, "sommerfeld_coefficient_with_phonon_enhancement_mJ_per_K2_per_mol_of_formula_units": 10, "states_of_both_spins_at_fermi_level_per_eV_per_atom": 0.58, "plasma_energy_eV": 4.4, "root_mean_square_fermi_speed_1e6_m_per_s": 0.42, "coupling_weighted_logarithmic_mean_phonon_energy_meV": 21, "coupling_weighted_root_mean_square_phonon_energy_meV": 24, "lambda_times_mean_square_phonon_energy_meV2": 160, "phonon_energy_below_which_half_of_lambda_lies_meV": 20, "highest_phonon_energy_meV": 50}, "structure": {"cell": {"a": 5.029, "b": 8.121, "c": 3.909}, "sites": [["Y", "2a", 0, 0, 0], ["Ni", "4f", 0.25, 0.25, 0.5], ["Ni", "4i", 0, 0.3418, 0], ["Si", "2c", 0.5, 0, 0.5]], "relaxed_in": "r²SCAN", "starting_structure": "a calculated one from the Materials Project"}, "ground_state": {"method": "r²SCAN", "program": "dft", "energy_above_hull_meV_per_atom": 0, "magnetic_order": "none"}, "notes_on_the_results": {"notes": ["With an eighth of the points on the mesh for the Fermi surface, λ comes out 1% lower. The full mesh's density of states is within 3% of the converged one. The phonons' own mesh wasn't refined. The phonons were calculated directly at none of the wavevectors that would double the primitive cell, so an instability there could be missed."]}, "run_times": {"this_property": ["r²SCAN single point, 2 runs (6 atoms): 7 s (120 k-points) and 18 s (1,080 k-points) on 4 vCPUs (AMD EPYC).", "r²SCAN relaxation (6 atoms, 504 k-points, 4 steps): 20 s on 4 vCPUs (AMD EPYC).", "r²SCAN DFPT electron–phonon coupling with its ground state, Boltzmann resistivity and Eliashberg equations (6 atoms, 9×9×9 k-mesh, 3×3×3 q-mesh, 22×22×22 fine k- and q-mesh): 70 min on 60 vCPUs (AMD EPYC).", "Together these used 70 vCPU-hours."]}}